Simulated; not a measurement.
{"formula": "C10H20MgO12", "space_group": "P-1", "property": "band gap under pressure", "method": {"name": "r²SCAN+rVV10, from cells of slightly less and more volume with the shape and atoms relaxed, at 0 K", "program": "dft", "known_error": "In our tests of r²SCAN on nine mostly stiff crystals without moments, the gap's dE/d ln V was on average 1.0 eV from the measured one and its dE/dP 7 meV per GPa, though a soft crystal's error per GPa can be many times that."}, "notes": ["Its molecules, chains or layers are only weakly bound to one another, so the modulus, and any slope per GPa, is rough.", "The remaining notes are on the crystal's structure and ground state.", "In a crystal of molecules, the gap in r²SCAN+rVV10 was typically 35 to 45% narrower than by G₀W₀ in our tests."], "caution": "Some of these results are doubtful; see the notes after them.", "structure": {"cell": {"a": 5.301, "b": 6.391, "c": 11.321, "alpha": 101.9, "beta": 93.22, "gamma": 107.42}, "sites": [["Mg", "1a", 0, 0, 0], ["H", "2i", 0.0195, 0.1344, 0.7991], ["H", "2i", 0.1236, 0.7191, 0.7137], ["H", "2i", 0.1795, 0.1878, 0.4245], ["H", "2i", 0.2188, 0.6983, 0.0427], ["H", "2i", 0.3194, 0.2544, 0.8608], ["H", "2i", 0.2921, 0.0717, 0.5935], ["H", "2i", 0.3551, 0.777, 0.9331], ["H", "2i", 0.34, 0.1439, 0.2], ["H", "2i", 0.3388, 0.3675, 0.1595], ["H", "2i", 0.4383, 0.7371, 0.4543], ["C", "2i", 0.0694, 0.6238, 0.6198], ["C", "2i", 0.1014, 0.3238, 0.4587], ["C", "2i", 0.1716, 0.4486, 0.5789], ["C", "2i", 0.3663, 0.7736, 0.2735], ["C", "2i", 0.4488, 0.2358, 0.6225], ["O", "2i", 0.1576, 0.133, 0.8616], ["O", "2i", 0.1929, 0.7611, 0.9722], ["O", "2i", 0.2633, 0.9286, 0.2941], ["O", "2i", 0.3285, 0.2075, 0.1292], ["O", "2i", 0.3398, 0.4114, 0.6622], ["O", "2i", 0.3305, 0.6321, 0.1729]], "relaxed_in": "r²SCAN+rVV10", "starting_structure": "a measured one from the Crystallography Open Database"}, "values": {"gap_slope_with_pressure_meV_per_GPa": -31.9, "gap_slope_with_log_volume_eV": 0.68, "least_direct_gap_slope_with_log_volume_eV": 0.68, "hydrostatic_bulk_modulus_GPa": 21.2}, "ground_state": {"method": "r²SCAN+rVV10", "program": "dft", "energy_above_hull_meV_per_atom": 123, "band_gap_eV": 3.38, "magnetic_order": "none"}, "notes_on_the_results": {"notes": ["With 2% less and more volume (steps of 0.02 in ln V), and the shape and atoms relaxed, the pressure changes by +0.46 and −0.39 GPa, which is a bulk modulus of 21.2 GPa. Each 1% of volume changes a by 0.28%, b by 0.05% and c by 0.54%, and the angles too.", "The r²SCAN+rVV10 gap changes by −12 meV when squeezed and by +15 meV when stretched, so dE/d ln V is 0.68 eV and dE/dP is −31.9 meV per GPa.", "The gap stays direct, so the least direct gap has nearly the same slope.", "A slope of under 1 eV in the volume is within the method's error, so even its sign is unsure.", "The remaining notes are on the crystal's structure and ground state.", "Its volume ends 7% smaller than in the measured structure from which it began. The calculation leaves out thermal and zero-point expansion."]}, "run_times": {"this_property": ["r²SCAN+rVV10 relaxation in a fixed cell, 11 runs (43 atoms, 126 k-points): from 27 s (1 step) to 95 s (7 steps) on 16 vCPUs (Intel Xeon), summing to 11 min.", "r²SCAN+rVV10 single point with band energies, 3 runs (43 atoms, 30 k-points): from 9 s to 13 s (both of those: bands at 55 k-points) on 16 vCPUs (Intel Xeon), summing to 33 s.", "Together these used 3.1 vCPU-hours."]}}